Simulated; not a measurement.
{"formula": "BaScNpO6", "space_group": "P-31c", "property": "relaxed structure and formation energy", "method": {"name": "r²SCAN", "program": "dft", "known_error": "On compounds of Pa to Cm in our tests, with or without rVV10, it missed over 50 measured formation enthalpies by 0.07 to 0.08 eV per atom and 147 volumes by 2.2% on average."}, "notes": ["A learned potential took the relaxation's first steps, and DFT finished it. No distortion of lower symmetry was looked for, except any that an order of spins or orbitals brings, so the crystal may be unstable against one.", "The values with spin–orbit coupling rest on a further run, with no atom moved. All the others leave it out. With Pa to Cm we haven't tested the coupling's effect on the formation energy against measurement, and it can differ much between functionals and between programs.", "The hull is built from a list of measured and predicted phases of these elements, in the same method. Most of those were relaxed by a learned potential and then loosely by DFT, which in a few left the potential's cell as it was.", "In our tests the cohesive energies of 22 transition metals missed by 0.4 eV per atom on average, and a compound carries its elements' errors in proportion.", "In our tests the cohesive energies of Th to Cm missed by up to 1 eV per atom.", "The formation energy is relative to bcc Ba, hcp Sc (ferromagnetic in r²SCAN, unlike the real metal; the moments lower that metal by about 40 meV per Sc atom), α-Np and O₂ molecules.", "Our list of phases has no other structure of this formula, so none was compared.", "Neptunium has no stable isotope, so this crystal is radioactive.", "Where empty 5f levels set the gap, that in r²SCAN can be far narrower than a hybrid functional's, and we haven't tested it against measurement.", "With spin–orbit coupling a gap in r²SCAN is usually too narrow, so it needn't be nearer the real one than the gap without."], "structure": {"cell": {"a": 5.575, "c": 11.174}, "sites": [["Ba", "2b", 0, 0, 0], ["Sc", "2c", "1/3", "2/3", 0.25], ["Np", "2d", "2/3", "1/3", 0.25], ["O", "12i", 0.0126, 0.3872, 0.6516]], "relaxed_in": "r²SCAN", "before_relaxation": {"source": "a calculated one from the Alexandria database", "space_group": "P-31c", "cell": {"a": 5.619, "c": 11.325}, "sites": [["Ba", "2b", 0, 0, 0], ["Sc", "2c", "1/3", "2/3", 0.25], ["Np", "2d", "2/3", "1/3", 0.25], ["O", "12i", 0.0128, 0.3875, 0.652]]}}, "values": {"formation_energy_eV_per_atom": -3.187, "energy_above_hull_meV_per_atom": 76, "cohesive_energy_eV_per_atom": 6.24, "band_gap_eV": 1.48, "gap_is_direct": true, "least_direct_gap_eV": 1.48, "density_g_per_cm3": 5.69, "volume_Å3_per_atom": 16.71, "magnetic_order": "none", "formation_energy_with_spin_orbit_eV_per_atom": -3.233, "band_gap_with_spin_orbit_eV": 1.2, "least_direct_gap_with_spin_orbit_eV": 1.23, "dimensions_of_bonding": 3, "is_polar": false, "nearest_neighbours_Å": {"Np–O": 2.01, "Sc–O": 2.11, "Ba–O": 2.72}, "neighbours": {"Ba": "6 O at 2.72 Å [BaO₆ octahedron, angles 85 to 95°]", "Sc": "6 O at 2.11 Å [ScO₆ octahedron, angles 75 to 96°]", "Np": "6 O at 2.01 Å [NpO₆ octahedron, angles 79 to 96°]", "O": "1 Np at 2.01 Å, 1 Sc at 2.11 Å and 1 Ba at 2.72 Å"}, "shortest_distances_of_other_pairs_Å": {"Sc–Np": 3.22}, "lowest_mixture_of_other_formulas": [{"formula": "BaNpO4", "space_group": "Pbcm", "share_of_atoms": 0.667, "formation_energy_eV_per_atom": -3.286, "structure_is_from": "the Materials Project"}, {"formula": "Sc2O3", "space_group": "Ia-3", "share_of_atoms": 0.278, "formation_energy_eV_per_atom": -3.857, "structure_is_from": "the Materials Project"}, {"formula": "O2", "space_group": "C2/m", "share_of_atoms": 0.056, "formation_energy_eV_per_atom": -0.028, "structure_is_from": "the Materials Project"}], "energy_above_that_mixture_meV_per_atom": 76}, "notes_on_the_results": {"notes": ["Through its 6 O, Ba shares corners with 6 Sc and 6 Np. Through its 6 O, Sc shares edges with 3 Np, and corners with 6 Ba. Through its 6 O, Np shares edges with 3 Sc, and corners with 6 Ba.", "No moments survive from a start with parallel spins.", "The band gap is direct, at Γ."]}, "run_times": {"relaxation_and_ground_state": ["The learned potential PET-OMat, first guess at the structure, which DFT may not use (18 atoms): 7 s on 4 vCPUs (AMD EPYC).", "r²SCAN single point, 3 runs (18 atoms): from 12 s (32 k-points) to 36 s (32 k-points, spin-polarised) on 4 vCPUs (Intel Xeon), summing to 75 s.", "r²SCAN single point (18 atoms, 32 k-points, spin-polarised): 37 s on 16 vCPUs (Intel Xeon).", "r²SCAN relaxation (18 atoms, 32 k-points, 5 steps): 50 s on 4 vCPUs (Intel Xeon).", "r²SCAN single point with band energies, 2 runs (18 atoms, 32 k-points): 12 s (bands at 3 k-points) and 26 s (bands at 35 k-points) on 4 vCPUs (Intel Xeon).", "r²SCAN+SOC single point with band energies, 2 runs (18 atoms, 32 k-points): 45 s (bands at 8 k-points) and 1.7 min (with a search for the band edges over many further k-points) on 16 vCPUs.", "Together these used 60 vCPU-minutes."]}}